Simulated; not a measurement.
{"formula": "RbIn2NpBr6", "space_group": "R3", "property": "relaxed structure and formation energy", "method": {"name": "r²SCAN+U (U = 1 eV on Np)", "program": "dft", "known_error": "On 18 oxides and halides of Np and Pu in our tests, each left out of the fit of its elements' energies, it missed measured formation enthalpies by 0.04 eV per atom on average, but, partly against estimated enthalpies, it put some halides 0.05 to 0.27 too low."}, "notes": ["A learned potential took the relaxation's first steps, and DFT finished it. No distortion of lower symmetry was looked for, except any that an order of spins or orbitals brings, so the crystal may be unstable against one.", "The values with spin–orbit coupling rest on a further run, with no atom moved and the spins started along c. All the others leave it out.", "The hull is built from a list of measured and predicted phases of these elements, in the same method. Most of those were relaxed by a learned potential and then loosely by DFT, which in a few left the potential's cell as it was.", "The energies of the metals with a U, and of O₂, F₂ and Cl₂, each have a shift that is fitted to measured formation enthalpies.", "In our tests on halides, partly against estimated enthalpies, the method favoured trivalent Np too much, by up to 0.25 eV per atom, which bears on the energy above the hull.", "A label such as In1 counts that element's sites, in the structure's order.", "The formation energy is relative to bcc Rb, tetragonal In, Np's fitted energy and solid Br₂.", "Our list of phases has no other structure of this formula, so none was compared.", "The moments on neptunium are the spins alone, without the orbital moment, which opposes the spin and is usually as large or larger. The real moments on neptunium, and their order, may be quite different, or they may vanish.", "Neptunium has no stable isotope, so this crystal is radioactive.", "The formation energy isn't corrected for spin–orbit coupling.", "In our tests on NpO₂ and PuO₂, the gap in r²SCAN+U was 0.9 to 1.4 eV too narrow (against the measured gaps in McCleskey et al., J. Appl. Phys. 113, 013515, 2013).", "r²SCAN+U can choose the wrong magnetic order, or give one to a crystal that really has none."], "caution": "Some of these results are doubtful; see the notes after them.", "structure": {"cell": {"a": 8.285, "c": 20.694}, "sites": [["Rb", "3a", 0, 0, 0], ["In", "3a", 0, 0, 0.2094], ["In", "3a", 0, 0, 0.7205], ["Np", "3a", 0, 0, 0.5154], ["Br", "9b", 0.0658, 0.3459, 0.1092], ["Br", "9b", 0.0728, 0.681, 0.2756]], "relaxed_in": "r²SCAN+U (U = 1 eV on Np)", "before_relaxation": {"source": "a calculated one from the Alexandria database", "space_group": "R3", "cell": {"a": 8.227, "c": 21.594}, "sites": [["Rb", "3a", 0, 0, 0], ["In", "3a", 0, 0, 0.2016], ["In", "3a", 0, 0, 0.7096], ["Np", "3a", 0, 0, 0.5114], ["Br", "9b", 0.0575, 0.3522, 0.107], ["Br", "9b", 0.0669, 0.6769, 0.2659]]}}, "values": {"formation_energy_eV_per_atom": -1.471, "energy_above_hull_meV_per_atom": 50, "band_gap_eV": 2.77, "gap_is_direct": false, "least_direct_gap_eV": 2.78, "density_g_per_cm3": 4.18, "volume_Å3_per_atom": 41.01, "magnetic_order": "ferromagnetic", "kind_of_order_is_decided_in_this_method": false, "net_moment_μB_per_formula_unit": 4.0, "band_gap_with_spin_orbit_eV": 2.75, "dimensions_of_bonding": 3, "is_polar": true, "nearest_neighbours_Å": {"Np–Br": 2.89, "In–Br": 3.2, "Rb–Br": 3.37}, "neighbours": {"Rb": "6 Br (3 at 3.37 and 3 at 3.47 Å) [RbBr₆ octahedron, angles 81 to 108°]", "In1": "6 Br (3 at 3.29 and 3 at 3.35 Å)", "In2": "6 Br (3 at 3.20 and 3 at 3.45 Å)", "Np": "6 Br (3 at 2.89 and 3 at 2.95 Å) [NpBr₆ octahedron, angles 81 to 98°]", "Br1": "1 Np at 2.89 Å, 2 In at 3.35 and 3.45 Å and 1 Rb at 3.47 Å", "Br2": "1 Np at 2.95 Å, 2 In at 3.20 and 3.29 Å and 1 Rb at 3.37 Å"}, "lowest_mixture_of_other_formulas": [{"formula": "Rb2NpBr5", "space_group": "Pnma", "share_of_atoms": 0.4, "formation_energy_eV_per_atom": -2.038, "structure_is_by_analogy": true}, {"formula": "In2NpBr5", "space_group": "Pnma", "share_of_atoms": 0.4, "formation_energy_eV_per_atom": -1.382, "structure_is_from": "Alexandria"}, {"formula": "InBr", "space_group": "Cmcm", "share_of_atoms": 0.2, "formation_energy_eV_per_atom": -0.765, "structure_is_from": "the Materials Project"}], "energy_above_that_mixture_meV_per_atom": 50}, "notes_on_the_results": {"notes": ["Through its 6 Br, In1 shares edges with 3 Np, and corners with 6 In (In–Br–In 116 to 137°). Through its 6 Br, In2 shares a face with 1 Np, and corners with 6 In (In–Br–In 116 to 137°) and 3 Np. Through its 6 Br, Np shares a face with 1 In, edges with 3 In, and corners with 3 In. That count leaves out Rb.", "The magnetic order is undecided, since the lowest states are too close to rank with confidence. The spins lie 8.3 Å or more apart and hardly couple, so they would be paramagnetic at all but the lowest temperatures.", "The gap depends on the order: in r²SCAN+U and on the same k-points, another state, with opposed spins and no net moment, has a gap that is 0.06 eV wider.", "Occupations of the f shells' natural orbitals, out of 1 for each spin, with U = 1 eV on Np: Np, majority 1.00 × 4, 0.04 × 2, 0.01 and minority 0.03 × 3, 0.01 × 3, 0.00. These 5f orbitals are found without spin–orbit coupling, which would mix them, so the real states are combinations of them.", "The electrons with a U may settle in several states, and this is the lowest that a search found in this cell.", "The band gap is indirect, from Γ to a point near k = (0.27, 0, 1.47). Both edges of the gap belong to the majority spin. The least direct gap within one spin lies at the zone-boundary point k = (0, 0, 1.5). Here k is in the reciprocal axes of the conventional cell."]}, "run_times": {"relaxation_and_ground_state": ["The learned potential PET-OMat, first guess at the structure, which DFT may not use (10 atoms): 8 s on 4 vCPUs (AMD EPYC).", "r²SCAN+U single point, 8 runs (spin-polarised): from 13 s (10 atoms, 16 k-points, light settings) to 94 s (10 atoms, 3×3×3 k-mesh) on 4 vCPUs, summing to 4.7 min.", "r²SCAN+U single point (20 atoms, 16 k-points, spin-polarised, light settings): 27 s on 16 vCPUs (Intel Xeon).", "r²SCAN+U search for the lowest filling of the orbitals, 2 runs (10 atoms, 9 k-points, spin-polarised, light settings): 11 to 33 s each on 4 vCPUs.", "r²SCAN+U relaxation, 4 runs (spin-polarised): from 48 s (10 atoms, 98 k-points, 2 steps) to 3.8 min (20 atoms, 64 k-points, 2 steps) on 16 vCPUs, summing to 8.7 min.", "r²SCAN+U single point with band energies, 2 runs (10 atoms, 128 k-points, spin-polarised): 23 s (bands at 29 k-points) and 36 s (bands at 44 k-points) on 16 vCPUs (AMD EPYC).", "r²SCAN+U single point with band energies (10 atoms, 16 k-points, bands at 14 k-points, spin-polarised): 55 s on 4 vCPUs (Intel Xeon).", "r²SCAN+U+SOC single point with band energies (10 atoms, 16 k-points, bands at 14 k-points): 63 s on 16 vCPUs (Intel Xeon).", "Together these used 3.4 vCPU-hours."]}}